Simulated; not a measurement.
{"formula": "Sb4Te2S", "space_group": "R-3m", "property": "band gap", "method": {"name": "HSE06, without phonons or spin–orbit coupling, but for the values that name the coupling", "program": "dft", "known_error": "In our tests HSE06 closed several narrow gaps, of up to 0.3 eV, and an optical one of 0.75 eV. A zero can also be false where the real crystal has a lower symmetry."}, "notes": ["The calculation keeps the crystal's symmetry, so it could miss a gap that needs orbitals or charges to order, or atoms to pair.", "The change that spin–orbit coupling makes to the gap is from HSE06 made self-consistent with it.", "A gap that the coupling opens usually lies between inverted bands.", "The remaining notes are on the crystal's structure and ground state.", "The ground state's two gaps alone don't show whether spin–orbit coupling has inverted the bands."], "caution": "The crystal's structure or ground state is in some doubt; see the notes after the results.", "structure": {"cell": {"a": 4.193, "c": 41.945}, "sites": [["Sb", "6c", 0, 0, 0.1479], ["Sb", "6c", 0, 0, 0.2944], ["Te", "6c", 0, 0, 0.4135], ["S", "3a", 0, 0, 0]], "relaxed_in": "r²SCAN+rVV10", "starting_structure": "a calculated one, made by putting other elements into a structure from the Materials Project or the Crystallography Open Database and relaxing it with the learned potential PET-OMat"}, "values": {"band_gap_eV": 0.0, "band_gap_with_spin_orbit_eV": 0.19}, "ground_state": {"method": "r²SCAN+rVV10", "program": "dft", "energy_above_hull_meV_per_atom": 15, "band_gap_eV": 0.0, "band_gap_with_spin_orbit_eV": 0.06, "magnetic_order": "none"}, "notes_on_the_results": {"notes": ["The bands touch, cross or nearly do, so any gap is under 0.05 eV.", "The band edges aren't followed once the gap has closed, so how far the bands overlap or have crossed is unknown.", "The remaining notes are on the crystal's structure and ground state.", "The ground state's bands, in r²SCAN+rVV10, touch or overlap only slightly, and that functional can close a real gap."]}, "run_times": {"this_property": ["HSE06 single point with band energies (7 atoms, 100 k-points, bands at 8 k-points): 25 s on 16 vCPUs (AMD EPYC).", "HSE06+SOC single point with band energies, 5 runs (7 atoms, 100 k-points): from 1.9 min (bands at 2 k-points) to 2.8 min (bands at 19 k-points) on 32 vCPUs (AMD EPYC), summing to 13 min.", "Together these used 6.9 vCPU-hours."]}}